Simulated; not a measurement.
{"formula": "La8P3NSe4", "space_group": "R-3m", "property": "electric field gradients and quadrupole couplings", "method": {"name": "r²SCAN+rVV10", "program": "dft", "known_error": "In our tests on 74 crystals, 83 quadrupole couplings of various elements lay typically 10% from the measured ones, and within 25% four times in five, though small ones can be far off."}, "notes": ["The gradients are for atoms at rest. Vzz is the tensor's principal value of largest size. A coupling is the size of eQVzz/h, for the isotope's tabulated quadrupole moment Q (Stone, IAEA, INDC(NDS)-0833, 2021). A site's number counts its element's sites in the structure's order."], "caution": "Some of these results are doubtful; see the notes after them.", "structure": {"cell": {"a": 8.383, "c": 21.043}, "sites": [["La", "6c", 0, 0, 0.2449], ["La", "18h", 0.1577, 0.8423, 0.5739], ["P", "9d", 0.5, 0, 0.5], ["N", "3b", 0, 0, 0.5], ["Se", "3a", 0, 0, 0], ["Se", "9e", 0.5, 0, 0]], "relaxed_in": "r²SCAN+rVV10", "starting_structure": "a calculated one from the Alexandria database"}, "values": {"sites": {"La1": {"Vzz_1e21_V_per_m2": 0.31, "asymmetry": 0.0, "isotope": "139La", "quadrupole_coupling_size_MHz": 1.57, "highest_NQR_line_MHz": 0.336}, "La2": {"Vzz_1e21_V_per_m2": 3.88, "asymmetry": 0.03, "isotope": "139La", "quadrupole_coupling_size_MHz": 19.3, "highest_NQR_line_MHz": 4.14}, "P": {"Vzz_1e21_V_per_m2": -0.4, "asymmetry": 0.99}, "N": {"Vzz_1e21_V_per_m2": 0.27, "asymmetry": 0.0, "Vzz_axis": "along c", "isotope": "14N", "quadrupole_coupling_size_MHz": 0.135, "highest_NQR_line_MHz": 0.101}, "Se1": {"Vzz_1e21_V_per_m2": -0.36, "asymmetry": 0.0}, "Se2": {"Vzz_1e21_V_per_m2": 1.78, "asymmetry": 0.07}}}, "ground_state": {"method": "r²SCAN+rVV10", "program": "dft", "energy_above_hull_meV_per_atom": 45, "magnetic_order": "none"}, "notes_on_the_results": {"notes": ["By Löwdin's projections, N's p orbital along the axis of Vzz holds 1.38 electrons, and the two across it 1.38 each on average. These counts move charge from anions to cations, so they compare only between sites with like neighbours, and to about 0.03 electron. In our tests an imbalance of under 0.2 electron followed the gradient poorly.", "At La1, La2, P, Se1 and Se2, a coarser mesh of k-points may change the gradient by up to a quarter, or by 0.04 × 10²¹ V/m² where it is small.", "Where the asymmetry is near 1, Vzz's sign and axis say little."]}, "run_times": {"this_property": ["r²SCAN+rVV10 single point with electric field gradients, 2 runs (16 atoms): 16 s (6×6×6 k-mesh) and 19 s (448 k-points) on 16 vCPUs (AMD EPYC).", "r²SCAN+rVV10 single point (16 atoms, 8×8×8 k-mesh): 37 s on 16 vCPUs (AMD EPYC).", "Together these used 19 vCPU-minutes."]}}